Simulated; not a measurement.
{"formula": "Mg3(PO4)2", "space_group": "P2_1/c", "property": "Bader charges", "method": {"name": "r²SCAN, with Bader's analysis of the density", "program": "our DFT code", "known_error": "In our tests on over 100 crystals, our DFT code's and VASP's mean charges of an element differed by 0.01 e in the median, and by about 0.3 e at most, in perchlorates, where our DFT code's match a calculation with all the electrons."}, "notes": ["A Bader charge is not an oxidation state: in a salt it's usually smaller, and in an alloy it also counts how the atoms share the space.", "Our own script averages the atoms' charges, and gives any maximum of the density on a bond between two like atoms of a non-metal or metalloid to those atoms.", "The remaining notes are on the crystal's structure and ground state.", "The gap in r²SCAN is typically 20 to 30% too narrow, by our tests."], "structure": {"cell": {"a": 5.084, "b": 8.209, "c": 8.848, "beta": 120.92}, "sites": [["Mg", "2a", 0, 0, 0], ["Mg", "4e", 0.0118, 0.1435, 0.6076], ["P", "4e", 0.3363, 0.6952, 0.301], ["O", "4e", 0.1823, 0.6355, 0.7394], ["O", "4e", 0.1922, 0.5752, 0.145], ["O", "4e", 0.26, 0.6449, 0.4416], ["O", "4e", 0.3173, 0.1989, 0.1234]], "relaxed_in": "r²SCAN", "starting_structure": "a measured one from the Crystallography Open Database"}, "values": {"mean_charges_e": {"Mg": 1.78, "P": 3.89, "O": -1.64}, "mean_basin_volumes_Å3": {"Mg": 5.0, "P": 2.7, "O": 16.9}}, "ground_state": {"method": "r²SCAN", "program": "our DFT code", "energy_above_hull_meV_per_atom": 0, "magnetic_order": "none"}, "run_times": {"this_property": ["Our DFT code, r²SCAN single point with Bader charges (26 atoms, 144 k-points): 21 s on 16 vCPUs (AMD EPYC)."]}}